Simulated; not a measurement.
{"series": "CH* → C* + H* on γ-TiAl(110)", "what_changes": "the layer that covers the face", "about": "These values are gathered from the members' own records, and the series may have further members that aren't given here. A pair of members is compared in the methods that have both. The methods disagree on it if two put it in opposite orders, each by more than any stated margin, and it's otherwise too close to tell if one is within that margin. Signs are counted likewise. A percentage is null where the mean size is within the margin. Agreement between methods doesn't show that they're right.", "quantities": [{"quantity": "the top above the reactants, in eV", "methods_and_checks": ["Plane-wave PAW DFT. rev-vdW-DF2 made the structures and vibrations, from starts that learned potentials proposed, and r²SCAN+rVV10, optB88-vdW and RPBE are single points on those structures. optB88-vdW is close kin to rev-vdW-DF2, so their agreement shows little. RPBE has no dispersion, so it binds large fragments too weakly, to the slab and to each other. A star marks what is adsorbed. Energies are electronic, with no zero-point energy unless they say so. PET-MAD ran with D3 dispersion. A covered cell keeps its whole layer, and no barrier to getting through that is counted. Against 15 barriers of small molecules on Ru, Rh, Ir and NiAl, derived from measurements (three are those of functionals that match molecular beams, one of them RPBE), the mean absolute error was 0.41 eV (46% of the mean size) in rev-vdW-DF2, 0.50 (55%) in r²SCAN+rVV10, 0.35 (39%) in optB88-vdW and 0.16 (18%) in RPBE. On average rev-vdW-DF2 put the 7 from the gas 0.56 eV (77%) too low, the 5 splittings on the surface 0.29 eV (31%) too low and the 3 recombinations 0.28 eV (22%) too high. In rev-vdW-DF2, 29 differences between them of over 0.2 eV (0.87 on average) were 58% off, and 86% had the right sign. So rev-vdW-DF2 missed our pass mark (0.2 eV and 25%, with differences under 50% off and 85% right in sign). RPBE met it. Trends between faces are barely tested. No measured case had a halogen, a precursor or a large ligand, or was on Mo or a silicide. That check is of clean faces. Among spectators only two values were checked, water's binding among O on Ru and CO's barrier to burning among O on Rh (with 0.44 of a layer, against the measured 0.5), and the mean absolute error was 0.18 eV (20% of the mean size) in rev-vdW-DF2, 0.33 (37%) in r²SCAN+rVV10, 0.18 (21%) in optB88-vdW and 0.27 (30%) in RPBE. These are too few for a pass."], "members": [{"member": "none", "rev-vdW-DF2": 1.17, "r²SCAN+rVV10": 1.23, "optB88-vdW": 1.19, "RPBE": 1.26}, {"member": "Al*, 21 in the cell, or 15.3 a nm²", "rev-vdW-DF2": 1.54, "r²SCAN+rVV10": 1.59, "optB88-vdW": 1.55, "RPBE": 1.56}], "agreement": {"margin": 0.05, "all methods but RPBE": {"on_each_member's_sign": {"agree": 2, "disagree": 0}, "on_each_pair's_order": {"agree": 1, "disagree": 0}}, "all methods": {"on_each_member's_sign": {"agree": 2, "disagree": 0}, "on_each_pair's_order": {"agree": 1, "disagree": 0}}, "r²SCAN+rVV10 against rev-vdW-DF2": {"on_each_member's_sign": {"agree": 2, "disagree": 0}, "on_each_pair's_order": {"agree": 1, "disagree": 0}, "mean_difference": 0.055, "mean_absolute_difference_as_percent_of_the_mean_size": 4.1, "mean_absolute_difference_in_changes_between_members_as_percent_of_their_mean_size": 2.7}, "optB88-vdW against rev-vdW-DF2": {"on_each_member's_sign": {"agree": 2, "disagree": 0}, "on_each_pair's_order": {"agree": 1, "disagree": 0}, "mean_difference": 0.015, "mean_absolute_difference_as_percent_of_the_mean_size": 1.1, "mean_absolute_difference_in_changes_between_members_as_percent_of_their_mean_size": 2.7}, "RPBE against rev-vdW-DF2": {"on_each_member's_sign": {"agree": 2, "disagree": 0}, "on_each_pair's_order": {"agree": 1, "disagree": 0}, "mean_difference": 0.055, "mean_absolute_difference_as_percent_of_the_mean_size": 4.1, "mean_absolute_difference_in_changes_between_members_as_percent_of_their_mean_size": 18.9}}}]}